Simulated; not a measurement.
{"formula": "LiTaO2", "space_group": "P6_3/mmc", "property": "spin–orbit splittings at the band edges", "method": {"name": "r²SCAN with spin–orbit coupling", "program": "dft", "known_error": "In our tests on 11 semiconductors with no atom heavier than tellurium, r²SCAN's split-off energies were typically 5% under the measured ones (in Carrier and Wei, arXiv:cond-mat/0403409), while its gaps are usually too narrow, and its spin splittings have had only one test against measurement (Sakano et al., arXiv:1205.3005)."}, "notes": ["The bands, and so the gap, were made self-consistent with spin–orbit coupling, with no atom moved.", "The crystal has an inversion, which with time reversal keeps every level twofold, so no band's spins are split.", "The remaining notes are on the crystal's structure and ground state.", "The gap in r²SCAN is typically 20 to 30% too narrow, by our tests.", "With spin–orbit coupling a gap in r²SCAN is usually too narrow, so it needn't be nearer the real one than the gap without."], "structure": {"cell": {"a": 2.891, "c": 10.481}, "sites": [["Li", "2a", 0, 0, 0], ["Ta", "2c", "1/3", "2/3", 0.25], ["O", "4f", "1/3", "2/3", 0.6227]], "relaxed_in": "r²SCAN", "starting_structure": "a calculated one from the Alexandria database"}, "values": {"r²SCAN_gap_without_the_coupling_eV": 2.13, "r²SCAN_gap_with_the_coupling_eV": 1.91, "valence_top_at": "Γ", "conduction_bottom_at": "Γ", "valence_spin_splitting_meV": 0, "valence_spin_splitting_coefficient_α_eV_Å": 0, "conduction_spin_splitting_meV": 0, "conduction_spin_splitting_coefficient_α_eV_Å": 0}, "ground_state": {"method": "r²SCAN", "program": "dft", "energy_above_hull_meV_per_atom": 0, "magnetic_order": "none"}, "notes_on_the_results": {"notes": ["Without the coupling, neither edge is a threefold level that lies clear of the other bands, so no split-off energy is given."]}, "run_times": {"this_property": ["r²SCAN+SOC single point with band energies (8 atoms, 192 k-points, with a search for the band edges): 22 s on 16 vCPUs (Intel Xeon)."]}}